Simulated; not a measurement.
{"formula": "ScMg2Co9", "space_group": "R-3m", "property": "Bader charges", "method": {"name": "r²SCAN, with Bader's analysis of the density", "program": "our DFT code", "known_error": "In our tests on over 100 crystals, our DFT code's and VASP's mean charges of an element differed by 0.01 e in the median, and by about 0.3 e at most, in perchlorates, where our DFT code's match a calculation with all the electrons."}, "notes": ["Sites are numbered by element in the order of the structure's list, and are given only where an element's atoms differ by 0.05 e or more.", "A Bader charge is not an oxidation state: in a salt it's usually smaller, and in an alloy it also counts how the atoms share the space.", "Our own script averages the atoms' charges, and gives any maximum of the density on a bond between two like atoms of a non-metal or metalloid to those atoms.", "Electrons between the atoms, as in an electride, count as an atom's unless the density has a maximum there.", "The remaining notes are on the crystal's structure and ground state.", "r²SCAN puts the magnetic metals Cr, Fe and Co too low in energy beside many of their compounds, so one that has been made can seem unstable, most of all where that element is among its competing phases.", "r²SCAN can give a metal moments that are too large, or that the real one lacks, and can choose the wrong order."], "structure": {"cell": {"a": 4.82, "c": 23.376}, "sites": [["Sc", "3a", 0, 0, 0], ["Mg", "6c", 0, 0, 0.1442], ["Co", "3b", 0, 0, 0.5], ["Co", "6c", 0, 0, 0.3341], ["Co", "18h", 0.1652, 0.8348, 0.2498]], "relaxed_in": "r²SCAN", "starting_structure": "a calculated one from the Alexandria database"}, "values": {"mean_charges_e": {"Sc": 1.61, "Mg": 1.58, "Co": -0.53}, "charges_of_unlike_sites_e": {"Co1": -0.8, "Co2": -0.36, "Co3": -0.54}, "mean_basin_volumes_Å3": {"Sc": 10.9, "Mg": 5.6, "Co": 15.0}}, "ground_state": {"method": "r²SCAN", "program": "our DFT code", "energy_above_hull_meV_per_atom": 37, "magnetic_order": "ferromagnetic"}, "run_times": {"this_property": ["Our DFT code, r²SCAN single point with Bader charges (12 atoms, 700 k-points, spin-polarised): 21 s on 16 vCPUs (AMD EPYC)."]}}